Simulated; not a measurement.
{"formula": "Cs2MnTaS4", "space_group": "Fddd", "property": "refractive index and optical absorption", "method": {"name": "r²SCAN+rVV10 by independent particles, moved to HSE06's gap, without excitons, local fields, phonons or spin–orbit coupling", "program": "dft", "known_error": "We have no test on magnets, and in our tests on 54 other crystals with direct gaps over 1.2 eV, it missed the refractive index measured below the gap by 3% on average."}, "notes": ["Spin–orbit coupling, which is left out, may change the gap and this spectrum.", "The onsets share the error of HSE06's gap. In our tests on 44 magnetic insulators of 3d metals, HSE06 missed the measured gap, mostly an edge of absorption, by 0.7 eV on average, and was usually too wide.", "Coordinates of k are in the reciprocal axes of the conventional cell.", "The remaining notes are on the crystal's structure and ground state.", "r²SCAN+rVV10 can choose the wrong magnetic order, or give one to a crystal that really has none."], "caution": "Some of these results are doubtful; see the notes after them.", "values": {"refractive_index_at_long_wavelengths": 2.58, "electronic_permittivity": 6.67, "refractive_index_at_589_nm": 2.09, "refractive_index_at_589_nm_by_polarisation": {"along a": 1.86, "along b": 2.26, "along c": 2.13}, "birefringence_at_long_wavelengths": 1.308, "birefringence_at_589_nm": 0.396, "abbe_number": null, "onset_of_direct_absorption_at_1_per_μm_eV": 0.92, "onset_above_band_gap_eV": 0.36, "onset_of_direct_absorption_at_10_per_μm_eV": 0.93, "direct_absorption_at_589_nm_per_μm": 2.0, "efficiency_of_an_ideal_solar_cell_0.5_μm_thick_by_direct_absorption_percent": 12.1}, "structure": {"origin_choice": 2, "cell": {"a": 5.638, "b": 14.147, "c": 24.625}, "sites": [["Cs", "16g", 0.125, 0.125, 0.3001], ["Mn", "8a", 0.125, 0.125, 0.125], ["Ta", "8b", 0.125, 0.125, 0.625], ["S", "32h", 0.1158, 0.2789, 0.8225]], "relaxed_in": "r²SCAN+rVV10", "starting_structure": "a calculated one from the Alexandria database"}, "ground_state": {"method": "r²SCAN+rVV10", "program": "dft", "energy_above_hull_meV_per_atom": 88, "magnetic_order": "ferromagnetic", "kind_of_order_is_decided_in_this_method": false}, "notes_on_the_results": {"notes": ["Every transition is moved up by 0.66 eV, which makes the least direct gap 0.92 eV, as in HSE06. The band gap in HSE06 is 0.56 eV, and without phonons nothing is absorbed between the two.", "The transition across r²SCAN+rVV10's least direct gap, at a point near k = (0.5, 0.05, 0.02), is weak: its Kane energy 2|p|²/m is 0.33 eV, as a mean over polarisations (0.99 along a, 0.00 along b and 0.00 along c). No transition at that point up to 3.0 eV higher has a mean Kane energy of 1 eV. But absorption is strong just above that gap, so the transition across the least direct gap doesn't describe the edge.", "Some polarisation reaches 1 per μm at 0.92 eV, and at 1.06 eV all of them do, a spread of 0.14 eV. By axis, it is first reached at 0.92 eV along a, 1.06 eV along b and 1.00 eV along c.", "Up to 8 eV, the mean ε₂, smoothed by 0.1 eV, has 5 peaks, of which the lowest in energy and the most prominent are 9.3 at 1.0 eV, 4.2 at 4.1 eV, 4.0 at 5.1 eV and 5.7 at 6.3 eV.", "Light of 589 nm lies above the direct gap, so the index there is the real part of a complex one, which we haven't tested and which can change fast with the wavelength. The mean index rises by 0.2104 from 656 to 486 nm, for an Abbe number of 5.2, which doesn't count, since the crystal absorbs at or near those wavelengths.", "Sunlight (AM1.5G) offers 64.2 mA/cm² above the band gap of 0.56 eV, of which a film 500 nm thick on a mirror, with no reflection at its front, absorbs 45.5 by direct transitions. With only the radiative loss of a perfect absorber with that gap, a film's efficiency would be 12.1%. With so indirect a gap a real film also absorbs with a phonon's help, as silicon does, and could be far more efficient. That is as uncertain as the absorption near the edge.", "The shift exceeds the gap that it corrects, so the strength of the absorption near the edge is uncertain. Where that absorption is strong, the index is uncertain too, even at long wavelengths. In a magnet one shift for all transitions is crude, and those within an ion's own shell, which colour many such crystals, are missing.", "HSE06 can hold up moments and open a false gap in a compound of a 4d or 5d metal that is really a metal, as many ruthenates and molybdates are.", "The remaining notes are on the crystal's structure and ground state.", "The magnetic order is undecided, since the lowest states are too close to rank with confidence.", "The gap depends on the order: in r²SCAN+rVV10 and on the same k-points, another state, with opposed spins and no net moment, has a gap of 0.20 eV.", "Calculated moments can open a gap as narrow as this crystal's in one that is really a metal, as r²SCAN's do in TaSe₂, though a real gap may also be wider."]}, "run_times": {"this_property": ["HSE06 single point with band energies, 2 runs (16 atoms, 24 k-points, spin-polarised): 31 s (bands at 3 k-points) and 1.9 min (bands at 14 k-points) on 16 vCPUs.", "HSE06 single point with band energies (16 atoms, 24 k-points, bands at 3 k-points, spin-polarised): 27 s on 32 vCPUs (AMD EPYC).", "PBEsol+U single point, 2 runs (16 atoms, 5 k-points, spin-polarised): 5 to 6 s each on 4 vCPUs (AMD EPYC).", "PBEsol+U search for the lowest filling of the orbitals (16 atoms, 5 k-points, spin-polarised, light settings): 25 s on 4 vCPUs (AMD EPYC).", "r²SCAN+rVV10 single point with independent-particle optics (16 atoms, 240 k-points, 120-point k-mesh for the optics, 180 bands, k·p interpolation between the k-points, spin-polarised): 58 s on 16 vCPUs (AMD EPYC).", "r²SCAN+rVV10 single point with independent-particle optics (16 atoms, 240 k-points, 1 k-point for the optics, 42 empty bands, spin-polarised): 38 s on 16 vCPUs (AMD EPYC).", "Together these used 81 vCPU-minutes."]}}